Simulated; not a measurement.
{"series": "Fluorite oxides with 6 Ti on cation sites, in a cell of 32 formula units, stress-free", "what_changes": "the host", "about": "These values are gathered from the members' own records, and the series may have further members that aren't given here. A pair of members is compared in the methods that have both. The methods disagree on it if two put it in opposite orders, each by more than any stated margin, and it's otherwise too close to tell if one is within that margin. Signs are counted likewise. A percentage is null where the mean size is within the margin. Agreement between methods doesn't show that they're right.", "quantities": [{"quantity": "the monoclinic (P2₁/c) phase's energy over the polar phase's, in meV per formula unit"}, {"quantity": "the tetragonal (P4₂/nmc) phase's energy over the polar phase's, in meV per formula unit"}, {"quantity": "the polar phase's gap, in eV", "methods_and_checks": ["DFT, from structures that the learned potential PET-MAD proposed. Each semilocal functional has its own relaxations, and any other method is a single point on those of r²SCAN+rVV10. The gap counts a defect's level. The nearest checks against measurements follow. The HSE06 gap, against a film of Hf0.5Zr0.5O2: 6% too high on 1 value (mark 10%). This met our marks."], "members": [{"member": "Hf0.5Zr0.5O2", "r²SCAN+rVV10": 3.15, "r²SCAN": 3.21, "PBEsol": 2.76, "LDA": 2.73, "HSE06": 4.39}, {"member": "HfO2", "r²SCAN+rVV10": 3.1, "r²SCAN": 3.14, "PBEsol": 2.72, "LDA": 2.7, "HSE06": 4.35}, {"member": "ZrO2", "r²SCAN+rVV10": 3.19, "r²SCAN": 3.27, "PBEsol": 2.79, "LDA": 2.74, "HSE06": 4.43}], "agreement": {"margin": 0.03, "all methods": {"on_each_member's_sign": {"agree": 3, "disagree": 0}, "on_each_pair's_order": {"agree": 1, "disagree": 0, "too_close_to_tell": 2}}, "r²SCAN against r²SCAN+rVV10": {"on_each_member's_sign": {"agree": 3, "disagree": 0}, "on_each_pair's_order": {"agree": 3, "disagree": 0}, "mean_difference": 0.06, "mean_absolute_difference_as_percent_of_the_mean_size": 1.9, "mean_absolute_difference_in_changes_between_members_as_percent_of_their_mean_size": 44.4}, "PBEsol against r²SCAN+rVV10": {"on_each_member's_sign": {"agree": 3, "disagree": 0}, "on_each_pair's_order": {"agree": 2, "disagree": 0, "too_close_to_tell": 1}, "mean_difference": -0.39, "mean_absolute_difference_as_percent_of_the_mean_size": 12.4, "mean_absolute_difference_in_changes_between_members_as_percent_of_their_mean_size": 22.2}, "LDA against r²SCAN+rVV10": {"on_each_member's_sign": {"agree": 3, "disagree": 0}, "on_each_pair's_order": {"agree": 1, "disagree": 0, "too_close_to_tell": 2}, "mean_difference": -0.423, "mean_absolute_difference_as_percent_of_the_mean_size": 13.5, "mean_absolute_difference_in_changes_between_members_as_percent_of_their_mean_size": 55.6}, "HSE06 against r²SCAN+rVV10": {"on_each_member's_sign": {"agree": 3, "disagree": 0}, "on_each_pair's_order": {"agree": 3, "disagree": 0}, "mean_difference": 1.24, "mean_absolute_difference_as_percent_of_the_mean_size": 39.5, "mean_absolute_difference_in_changes_between_members_as_percent_of_their_mean_size": 11.1}}}, {"quantity": "the barrier to uniform reversal by the tetragonal structure, in meV per formula unit"}, {"quantity": "the barrier to uniform reversal across the cation planes, in meV per formula unit"}, {"quantity": "the barrier on the lowest free path found, in meV per formula unit"}, {"quantity": "the polarisation that reverses by the tetragonal structure, in μC/cm²", "methods_and_checks": ["DFT, from structures that the learned potential PET-MAD proposed. Each semilocal functional has its own relaxations, and any other method is a single point on those of r²SCAN+rVV10. The nearest checks against measurements follow, for r²SCAN+rVV10. The polarisation by the tetragonal route, against spontaneous ones inferred from Y-doped HfO2 films: 12% off on 3 values (mark 20%). This met our marks. That polarisation, against √3 times the remanent one of (111) HfO2 films with Ce, Y or Zr: 2.1 times as large on 5 values (mark 20%); the changes are 46% off; 2 of 2 go the right way. This missed our marks. A remanent value counts only the part of a film that is polar and switches."], "members": [{"member": "Hf0.5Zr0.5O2", "r²SCAN+rVV10": 51.5, "r²SCAN": 44.3, "PBEsol": 53.2, "LDA": 58.3}, {"member": "HfO2", "r²SCAN+rVV10": 53.4, "r²SCAN": 47.5, "PBEsol": 54.3, "LDA": 59.0}, {"member": "ZrO2", "r²SCAN+rVV10": 48.8, "r²SCAN": 41.8, "PBEsol": 52.0, "LDA": 57.7}], "agreement": {"margin": 0.3, "all methods": {"on_each_member's_sign": {"agree": 3, "disagree": 0}, "on_each_pair's_order": {"agree": 3, "disagree": 0}}, "r²SCAN against r²SCAN+rVV10": {"on_each_member's_sign": {"agree": 3, "disagree": 0}, "on_each_pair's_order": {"agree": 3, "disagree": 0}, "mean_difference": -6.7, "mean_absolute_difference_as_percent_of_the_mean_size": 13.1, "mean_absolute_difference_in_changes_between_members_as_percent_of_their_mean_size": 28.3}, "PBEsol against r²SCAN+rVV10": {"on_each_member's_sign": {"agree": 3, "disagree": 0}, "on_each_pair's_order": {"agree": 3, "disagree": 0}, "mean_difference": 1.93, "mean_absolute_difference_as_percent_of_the_mean_size": 3.8, "mean_absolute_difference_in_changes_between_members_as_percent_of_their_mean_size": 50.0}, "LDA against r²SCAN+rVV10": {"on_each_member's_sign": {"agree": 3, "disagree": 0}, "on_each_pair's_order": {"agree": 3, "disagree": 0}, "mean_difference": 7.1, "mean_absolute_difference_as_percent_of_the_mean_size": 13.9, "mean_absolute_difference_in_changes_between_members_as_percent_of_their_mean_size": 71.7}}}, {"quantity": "the polarisation that reverses across the cation planes, in μC/cm²", "methods_and_checks": ["DFT, from structures that the learned potential PET-MAD proposed. Each semilocal functional has its own relaxations, and any other method is a single point on those of r²SCAN+rVV10. The nearest checks against measurements follow, for r²SCAN+rVV10. The polarisation by the tetragonal route, against spontaneous ones inferred from Y-doped HfO2 films: 12% off on 3 values (mark 20%). This met our marks. That polarisation, against √3 times the remanent one of (111) HfO2 films with Ce, Y or Zr: 2.1 times as large on 5 values (mark 20%); the changes are 46% off; 2 of 2 go the right way. This missed our marks. A remanent value counts only the part of a film that is polar and switches."], "members": [{"member": "Hf0.5Zr0.5O2", "r²SCAN+rVV10": 71.5, "r²SCAN": 77.1, "PBEsol": 70.2, "LDA": 67.6}, {"member": "HfO2", "r²SCAN+rVV10": 70.6, "r²SCAN": 75.2, "PBEsol": 69.9, "LDA": 67.7}, {"member": "ZrO2", "r²SCAN+rVV10": 73.0, "r²SCAN": 78.5, "PBEsol": 70.6, "LDA": 67.4}], "agreement": {"margin": 0.3, "all methods": {"on_each_member's_sign": {"agree": 3, "disagree": 0}, "on_each_pair's_order": {"agree": 0, "disagree": 0, "too_close_to_tell": 3}}, "r²SCAN against r²SCAN+rVV10": {"on_each_member's_sign": {"agree": 3, "disagree": 0}, "on_each_pair's_order": {"agree": 3, "disagree": 0}, "mean_difference": 5.23, "mean_absolute_difference_as_percent_of_the_mean_size": 7.3, "mean_absolute_difference_in_changes_between_members_as_percent_of_their_mean_size": 41.7}, "PBEsol against r²SCAN+rVV10": {"on_each_member's_sign": {"agree": 3, "disagree": 0}, "on_each_pair's_order": {"agree": 2, "disagree": 0, "too_close_to_tell": 1}, "mean_difference": -1.47, "mean_absolute_difference_as_percent_of_the_mean_size": 2.0, "mean_absolute_difference_in_changes_between_members_as_percent_of_their_mean_size": 70.8}, "LDA against r²SCAN+rVV10": {"on_each_member's_sign": {"agree": 3, "disagree": 0}, "on_each_pair's_order": {"agree": 0, "disagree": 0, "too_close_to_tell": 3}, "mean_difference": -4.13, "mean_absolute_difference_as_percent_of_the_mean_size": 5.8, "mean_absolute_difference_in_changes_between_members_as_percent_of_their_mean_size": 112.5}}}]}